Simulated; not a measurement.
{"formula": "Cu4HfSe4", "space_group": "I-42m", "property": "spin–orbit splittings at the band edges", "method": {"name": "r²SCAN with spin–orbit coupling", "program": "dft", "known_error": "In our tests on 11 semiconductors with no atom heavier than tellurium, r²SCAN's split-off energies were typically 5% under the measured ones (in Carrier and Wei, arXiv:cond-mat/0403409), while its gaps are usually too narrow, and its spin splittings have had only one test against measurement (Sakano et al., arXiv:1205.3005)."}, "notes": ["The bands, and so the gap, were made self-consistent with spin–orbit coupling, with no atom moved.", "The remaining notes are on the crystal's structure and ground state.", "r²SCAN puts Cu's and Ag's filled d levels too high, so such a compound's gap is typically 0.6 to 1.1 eV too narrow, and can close."], "values": {"r²SCAN_gap_without_the_coupling_eV": 1.54, "r²SCAN_gap_with_the_coupling_eV": 1.54, "valence_top_at": "Γ", "conduction_bottom_at": "Γ", "valence_spin_splitting_meV": 0, "conduction_spin_splitting_meV": 0, "conduction_spin_splitting_coefficient_α_eV_Å": "under 0.05"}, "structure": {"cell": {"a": 5.704, "c": 11.436}, "sites": [["Cu", "4c", 0, 0.5, 0], ["Cu", "4e", 0, 0, 0.2449], ["Hf", "2a", 0, 0, 0], ["Se", "8i", 0.2446, 0.2446, 0.3729]], "relaxed_in": "r²SCAN", "starting_structure": "a calculated one from the Alexandria database"}, "ground_state": {"method": "r²SCAN", "program": "dft", "energy_above_hull_meV_per_atom": 48, "magnetic_order": "none"}, "notes_on_the_results": {"notes": ["Without the coupling, the valence edge at Γ has three levels within 110 meV. With it, the second pair of levels there lies 2.1 meV lower than the first, and the third 112 meV lower. The closest fit to one threefold level has a split-off energy of 3.1 meV. That doesn't count as a value, since unrelated levels can fit so small an energy by chance.", "Without the coupling, the conduction edge isn't a threefold level that lies clear of the other bands, so it gets no split-off energy.", "Spins at the valence edge: the band's two branches lie within 1 meV of each other. At Γ the level is fourfold, or nearly, so no one linear coefficient describes it. In the directions that were tried, a step of 0.004 Å⁻¹ parts the two levels nearest the gap as an α of up to 0.06 eV Å would, which doesn't count.", "Spins at the conduction edge: the band's two branches lie within 1 meV of each other. Near Γ they have no splitting that is linear in k, or one with a coefficient under 0.05 eV Å. The fit gives about 0.025, which is too small to be resolved here."]}, "run_times": {"this_property": ["r²SCAN+SOC single point with band energies (9 atoms, 75 k-points, with a search for the band edges over many further k-points): 40 s on 16 vCPUs (AMD EPYC)."]}}